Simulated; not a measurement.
{"formula": "SrCa3Hf4O12", "space_group": "Pm", "property": "orbital make-up of the electronic states", "method": {"name": "r²SCAN, with Löwdin's projections of the states", "program": "our DFT code", "known_error": "In our tests on 61 crystals, our DFT code and VASP agreed within 0.05 eV on a centre and 1 point on a share nine times in ten, but another choice of orbitals often changes a share by 10 to 60% of itself, and typically moves a centre by 0.1 eV, or by 0.3 for an early metal's d and 0.7 for a metal's p."}, "notes": ["Our DFT code projects the states on free atoms' orbitals, made orthogonal by Löwdin's method, and our own script averages over energy, so counts and shares are approximate.", "A shell's centre is the mean energy of the middle 80% of its filled states, over all its element's atoms, and its marks are the means around their 10% and 90% points. Its count includes its share of the bonds, so a formally empty shell has one too.", "What a shell has below the lowest energy that is counted, as in the 2s bands of N, O and F, is left out, so its count can be short.", "Energies are from the valence-band top, and states are counted down to −12 eV. A shell may have gaps between its marks, so its centre is a mean and needn't be a level. Weight in a distant band can pull a mark far out, and the centre too.", "The shares of the highest filled and the lowest empty state are means over any states that are degenerate with them. Those within 0.3 eV can differ, since a flatter band nearby can outweigh that state.", "The rest of the states lies in shells that aren't named, such as most elements' outer s, or in no orbital, as between the atoms. Most metals' empty p shells aren't projected on, so their neighbours' counts and shares take in part of that weight.", "The empty d shells of Sr and Ca are projected on for the shares, and not for the counts.", "The d shells of Sr and Ca are wide enough to take in part of the neighbours' states, so their weight in the filled states can be too high.", "These states are calculated without spin–orbit coupling, which would split Hf 5d.", "The remaining notes are on the crystal's structure and ground state.", "The gap in r²SCAN is typically 20 to 30% too narrow, by our tests."], "structure": {"cell": {"a": 5.61, "b": 8.022, "c": 5.752, "beta": 89.91}, "sites": [["Sr", "1a", -0.0015, 0, -0.0039], ["Ca", "1a", 0.4754, 0, 0.5063], ["Ca", "1b", 0.4986, 0.5, 0.415], ["Ca", "1b", 0.9782, 0.5, 0.9064], ["Hf", "2c", 0.4884, 0.2531, 0.9591], ["Hf", "2c", 0.9896, 0.2522, 0.4565], ["O", "1a", 0.5664, 0, 0.9201], ["O", "1a", 0.8894, 0, 0.4405], ["O", "1b", 0.0891, 0.5, 0.4894], ["O", "1b", 0.3858, 0.5, 1.0015], ["O", "2c", 0.1965, 0.2093, 0.7491], ["O", "2c", 0.2914, 0.1982, 0.2582], ["O", "2c", 0.6947, 0.3063, 0.6648], ["O", "2c", 0.7904, 0.3024, 0.1591]], "relaxed_in": "r²SCAN", "starting_structure": "a calculated one from the Materials Project"}, "values": {"filled_shells": {"Hf 5d": {"electrons_per_atom": 1.8, "centre_eV": -2.67, "lower_mark_eV": -3.6, "upper_mark_eV": -1.3}, "O 2p": {"electrons_per_atom": 5.1, "centre_eV": -1.61, "lower_mark_eV": -3.4, "upper_mark_eV": -0.3}}, "shares_within_0.3_eV_of_the_valence_band_top_percent": {"O 2p": 95, "Ca 3d": 1, "Hf 5d": 1, "Sr 4d": 1, "the rest": 2}, "shares_within_0.3_eV_of_the_conduction_band_bottom_percent": {"Hf 5d": 83, "Ca 3d": 8, "O 2p": 5, "Sr 4d": 3, "the rest": 1}, "shares_of_the_highest_filled_state_percent": {"O 2p": 96, "Ca 3d": 1, "the rest": 3}, "shares_of_the_lowest_empty_state_percent": {"Hf 5d": 86, "Ca 3d": 6, "O 2p": 4, "Sr 4d": 3, "the rest": 1}}, "ground_state": {"method": "r²SCAN", "program": "our DFT code", "energy_above_hull_meV_per_atom": 8, "magnetic_order": "none"}, "run_times": {"this_property": ["Our DFT code, r²SCAN single point with density of states, 2 runs (20 atoms, 75 k-points, 700-point k-mesh for the density of states): 98 s to 1.8 min each on 16 vCPUs (AMD EPYC).", "Of these, the runs added for the analysis of the shells (methods run: r²SCAN) used 26 vCPU-minutes.", "Of these, the runs added for the analysis of the band edges (methods run: r²SCAN) used 29 vCPU-minutes.", "A calculation may also rest on runs that weren't added for it."]}}